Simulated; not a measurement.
{"formula": "C21H34O4SSi", "space_group": "P1", "property": "spin–orbit splittings at the band edges", "method": {"name": "r²SCAN with spin–orbit coupling", "program": "dft", "known_error": "In our tests on 11 semiconductors with no atom heavier than tellurium, r²SCAN's split-off energies were typically 5% under the measured ones (in Carrier and Wei, arXiv:cond-mat/0403409), while its gaps are usually too narrow, and its spin splittings have had only one test against measurement (Sakano et al., arXiv:1205.3005)."}, "notes": ["The bands, and so the gap, were made self-consistent with spin–orbit coupling, with no atom moved.", "Coordinates of k are in the reciprocal axes of the conventional cell.", "The remaining notes are on the crystal's structure and ground state.", "In a crystal of molecules, the gap in r²SCAN+rVV10 was typically 35 to 45% narrower than by G₀W₀ in our tests."], "structure": {"cell": {"a": 6.208, "b": 7.621, "c": 11.983, "alpha": 88.48, "beta": 86.33, "gamma": 68.11}, "sites": [["H", "1a", 0, 0, 0], ["H", "1a", 0.0051, 0.0814, 0.8602], ["H", "1a", 0.0774, 0.1971, 0.9695], ["H", "1a", 0.1797, 0.4003, 0.2394], ["H", "1a", 0.1802, 1.0141, 0.5987], ["H", "1a", 0.191, 0.5068, 0.7293], ["H", "1a", 0.1773, 0.6225, 0.0386], ["H", "1a", 0.1982, 0.4589, 0.9329], ["H", "1a", 0.2369, 0.0775, 0.3132], ["H", "1a", 0.2193, 0.3925, 0.4889], ["H", "1a", 0.3646, 0.2397, 0.5961], ["H", "1a", 0.3818, 0.8373, 0.097], ["H", "1a", 0.3936, 0.6615, 0.3314], ["H", "1a", 0.4045, 0.0421, 0.7567], ["H", "1a", 0.4412, 0.0431, 0.067], ["H", "1a", 0.4514, 0.1649, 0.8706], ["H", "1a", 0.4894, 0.7538, 0.5532], ["H", "1a", 0.5242, 0.2703, 0.4744], ["H", "1a", 0.4988, 0.4702, 0.1448], ["H", "1a", 0.573, 0.4423, 0.6402], ["H", "1a", 0.5513, 0.1506, 0.2223], ["H", "1a", 0.6493, 0.8208, 0.0264], ["H", "1a", 0.661, 0.9432, 0.8308], ["H", "1a", 0.6655, 0.377, 0.8328], ["H", "1a", 0.7352, 0.483, 0.9462], ["H", "1a", 0.7491, 0.6064, 0.4033], ["H", "1a", 0.7913, 0.5481, 0.808], ["H", "1a", 0.7703, 0.9315, 0.5195], ["H", "1a", 0.8177, 0.5904, 0.1531], ["H", "1a", 0.8599, 0.7819, 0.6948], ["H", "1a", 0.8965, 0.0984, 0.6615], ["H", "1a", 0.9259, 0.616, 0.5868], ["H", "1a", 0.9461, 0.1686, 0.5233], ["H", "1a", 0.9855, 0.6896, 0.9302], ["Si", "1a", 0.3682, 0.6955, 0.8654], ["C", "1a", 0.0449, 0.3432, 0.2342], ["C", "1a", 0.076, 0.1646, 0.2765], ["C", "1a", 0.0932, 0.0585, 0.9385], ["C", "1a", 0.0935, 0.8083, 0.4299], ["C", "1a", 0.1652, 0.6073, 0.9492], ["C", "1a", 0.2182, 0.6141, 0.6727], ["C", "1a", 0.3199, 0.7035, 0.4156], ["C", "1a", 0.3505, 0.9301, 0.9217], ["C", "1a", 0.379, 0.3427, 0.5339], ["C", "1a", 0.4203, 0.5036, 0.5903], ["C", "1a", 0.4626, 0.9041, 0.0344], ["C", "1a", 0.4738, 0.0246, 0.8396], ["C", "1a", 0.4866, 0.6324, 0.5064], ["C", "1a", 0.6676, 0.5106, 0.8629], ["C", "1a", 0.66, 0.3842, 0.1814], ["C", "1a", 0.6871, 0.207, 0.225], ["C", "1a", 0.8388, 0.4516, 0.1858], ["C", "1a", 0.8958, 0.0988, 0.2709], ["C", "1a", 0.954, 0.8806, 0.5384], ["C", "1a", 0.9828, 0.72, 0.6239], ["C", "1a", 0.998, 0.0508, 0.5825], ["O", "1a", 0.0925, 0.7468, 0.2155], ["O", "1a", 0.282, 0.7418, 0.7357], ["O", "1a", 0.713, 0.526, 0.4595], ["O", "1a", 0.7171, 0.8465, 0.3282], ["S", "1a", 0.9433, 0.8611, 0.3055]], "relaxed_in": "r²SCAN+rVV10", "starting_structure": "a measured one from the Crystallography Open Database"}, "values": {"r²SCAN_gap_without_the_coupling_eV": 3.96, "r²SCAN_gap_with_the_coupling_eV": 3.96, "valence_top_at": "near k = (0.21, −0.38, 0.25)", "conduction_bottom_at": "near k = (0.15, −0.22, 0.21)", "valence_spin_splitting_meV": 2, "conduction_spin_splitting_meV": 1}, "ground_state": {"method": "r²SCAN+rVV10", "program": "dft", "energy_above_hull_meV_per_atom": 177, "magnetic_order": "none"}, "notes_on_the_results": {"notes": ["Without the coupling, neither edge is a threefold level that lies clear of the other bands, so no split-off energy is given.", "Spins at the valence edge: the band's two branches lie 1.8 meV apart. The edge is a valley away from the k-points at which time reversal makes them meet, so it has no linear coefficient.", "Spins at the conduction edge: the band's two branches lie within 1 meV of each other. The edge is a valley away from the k-points at which time reversal makes them meet, so it has no linear coefficient.", "The remaining notes are on the crystal's structure and ground state.", "Its volume ends 6% smaller than in the measured structure from which it began. The calculation leaves out thermal and zero-point expansion."]}, "run_times": {"this_property": ["r²SCAN single point, 2 runs (61 atoms): 13 s (24 k-points) and 32 s (90 k-points) on 16 vCPUs (AMD EPYC).", "r²SCAN single point with band energies, 3 runs (61 atoms, 24 k-points): from 17 s (bands at 15 k-points) to 40 s (bands at 88 k-points) on 16 vCPUs (AMD EPYC), summing to 93 s.", "r²SCAN+SOC single point with band energies (61 atoms, 24 k-points, with a search for the band edges over many further k-points): 1.9 min on 16 vCPUs (AMD EPYC).", "Together these used 67 vCPU-minutes."]}}